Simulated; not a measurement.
{"formula": "ZnFeF5", "space_group": "P-1", "property": "band gap", "method": {"name": "HSE06, without phonons or spin–orbit coupling", "program": "dft", "known_error": "In our tests on 44 magnetic insulators of 3d metals, HSE06 missed the measured gap, mostly an edge of absorption, by 0.7 eV on average, and was usually too wide."}, "notes": ["Whether the gap is direct is judged in the zone of the magnetic cell, which is twice as large as the crystal's primitive cell and folds its bands.", "Excitations within a partly filled d shell can absorb light far below this gap.", "The remaining notes are on the crystal's structure and ground state.", "r²SCAN+U can choose the wrong magnetic order, or give one to a crystal that really has none."], "structure": {"cell": {"a": 5.16, "b": 5.328, "c": 7.299, "alpha": 109.25, "beta": 97.06, "gamma": 107.26}, "sites": [["Zn", "2i", 0.4742, 0.2491, 0.7659], ["Fe", "1a", 0, 0, 0], ["Fe", "1g", 0, 0.5, 0.5], ["F", "2i", 0.1011, 0.8508, 0.7452], ["F", "2i", 0.1779, 0.3367, 0.6488], ["F", "2i", 0.2852, 0.9095, 0.1294], ["F", "2i", 0.2879, 0.3481, 0.0332], ["F", "2i", 0.3417, 0.7009, 0.4502]], "relaxed_in": "r²SCAN+U (U = 2.5 eV on Fe)", "starting_structure": "a calculated one from the Materials Project"}, "values": {"band_gap_eV": 4.6, "gap_type": "direct", "least_direct_gap_eV": 4.6, "sizes_of_the_largest_moments_within_atomic_spheres_μB": {"Fe": 4.12}}, "ground_state": {"method": "r²SCAN+U", "program": "dft", "energy_above_hull_meV_per_atom": 54, "band_gap_eV": 3.13, "magnetic_order": "antiferromagnetic"}, "notes_on_the_results": {"notes": ["The remaining notes are on the crystal's structure and ground state.", "The crystal's relaxation began in space group C2/c with 14 atoms in the primitive cell, and didn't keep that symmetry."]}, "run_times": {"this_property": ["HSE06 single point with band energies (28 atoms, 18 k-points, bands at 8 k-points, spin-polarised): 44 s on 16 vCPUs (AMD EPYC)."]}}